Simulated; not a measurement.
{"formula": "Cr3Si", "space_group": "Pm-3n", "property": "relaxed structure and ground state", "method": {"name": "RPBE", "program": "dft", "in_general": "The crystal is relaxed with density functional theory in a plane-wave PAW code, using RPBE, a GGA functional, with spin. DFT starts from a learned potential's guess (PET-MAD or PET-OMat) where that lies near the starting structure, and from the starting structure too where the guess goes far. A few collinear magnetic orders are tried wherever a moment survives, and the relaxation keeps the starting symmetry unless such an order lowers it. All this is at 0 K, for perfectly ordered crystals, without zero-point energy, spin–orbit coupling, a Hubbard U or long-range dispersion forces."}, "values": {"volume_Å3_per_atom": 11.71, "density_g_per_cm3": 6.53, "formation_energy_eV_per_atom": -0.305, "band_gap_eV": 0.0, "magnetic_order": "none"}, "structure": {"cell": {"a": 4.541}, "sites": [["Cr", "6c", 0.25, 0, 0.5], ["Si", "2a", 0, 0, 0]], "relaxed_in": "RPBE", "starting_structure": "a measured one from the Crystallography Open Database", "before_relaxation": {"space_group": "Pm-3n", "cell": {"a": 4.555}, "sites": [["Cr", "6c", 0.25, 0, 0.5], ["Si", "2a", 0, 0, 0]]}}, "measured": ["Measured at an unlisted temperature: a = 4.555 Å (Arkiv foer Kemi, Mineralogi och Geologi, A 11, 1, 1933; COD 1010032). Cells that old were often given in kX units, and so may be 0.2% too short. The relaxed volume is 0.9% smaller."], "notes_on_the_results": {"notes": ["Relaxed Cr₃Si: space group Pm-3n, 8 atoms in the primitive cell, 11.71 Å³ per atom, 6.53 g/cm³", "Neighbours: Cr has 10 Cr (2 at 2.27 and 8 at 2.78 Å) and 4 Si at 2.54 Å. Si has 12 Cr at 2.54 Å [icosahedron]. The shortest Si–Si distance is 3.93 Å.", "Formation energy: −0.305 eV per atom, from antiferromagnetic bcc Cr (space group Im-3m) and Si (space group Fd-3m).", "Magnetism: no moments. No lower state came from starting with parallel or opposed spins.", "Band gap (RPBE): none, so it is a metal. The density of states at the Fermi level, averaged over about 0.1 eV, is 0.72 per eV per atom."]}, "run_times": {"this_calculation": ["RPBE single point, 18 runs: from 3 s (8 atoms, 500 k-points, light settings) to 2.7 min (16 atoms, 250 k-points, spin-polarised, light settings) on 4 vCPUs (Intel Xeon), summing to 14 min.", "RPBE single point (16 atoms, 6×6×6 k-mesh, spin-polarised, light settings): 25 s on 16 vCPUs (Intel Xeon).", "RPBE relaxation (8 atoms, 500 k-points, 5 steps): 13 s on 4 vCPUs (Intel Xeon).", "RPBE relaxation, 2 runs (16 atoms, 180 k-points, spin-polarised, 5 steps): 33 s each on 16 vCPUs (Intel Xeon).", "RPBE single point with band energies, 2 runs (8 atoms, 500 k-points, bands at 91 k-points): 5 to 7 s each on 4 vCPUs.", "Together these used 84 vCPU-minutes."]}}